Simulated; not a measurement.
{"formula": "C11H14ClNO3S", "space_group": "P-1", "property": "refractive index and optical absorption", "method": {"name": "r²SCAN+rVV10 by independent particles, moved to HSE06's gap, without excitons, local fields, phonons or spin–orbit coupling", "program": "dft", "known_error": "In our tests on three crystals of molecules or rare-gas atoms the refractive index was 6 to 9% too high, partly because their relaxed cells are denser than the measured ones."}, "notes": ["Local fields, which are strong in a molecule or a molecular ion, would lower the index most along its bonds, and can halve the birefringence, though they hardly changed a carbonate's.", "The onsets rest on HSE06's gap, which is too narrow in such crystals, and leave out excitons, which lower a real edge and so take back much of that error, or reverse it. In our two tests, that gap lay 0.3 and 0.4 eV above the measured edge of absorption.", "Coordinates of k are in the reciprocal axes of the conventional cell.", "The remaining notes are on the crystal's structure and ground state.", "In a crystal of molecules, the gap in r²SCAN+rVV10 was typically 35 to 45% narrower than by G₀W₀ in our tests."], "values": {"refractive_index_at_long_wavelengths": 1.69, "electronic_permittivity": 2.87, "refractive_index_at_589_nm": 1.72, "refractive_index_at_589_nm_by_polarisation": {"at 50° from c": 1.6, "at 31° from a": 1.75, "at 26° from b": 1.82}, "birefringence_at_long_wavelengths": 0.195, "birefringence_at_589_nm": 0.221, "abbe_number": 32, "onset_of_direct_absorption_at_1_per_μm_eV": 5.03, "onset_above_band_gap_eV": 0.1, "onset_of_direct_absorption_at_10_per_μm_eV": 5.21, "direct_absorption_at_589_nm_per_μm": 0, "efficiency_of_an_ideal_solar_cell_0.5_μm_thick_by_direct_absorption_percent": 0.0}, "structure": {"cell": {"a": 5.782, "b": 10.613, "c": 10.796, "alpha": 67.03, "beta": 80.3, "gamma": 87.93}, "sites": [["C", "2i", 0.0073, 0.0891, 0.2903], ["C", "2i", 0.0073, 0.7059, 0.6668], ["C", "2i", 0.0983, 0.788, 0.7212], ["C", "2i", 0.1397, 0.6793, 0.0947], ["C", "2i", 0.1891, 0.2525, 0.3959], ["C", "2i", 0.2049, 0.0471, 0.352], ["C", "2i", 0.2973, 0.131, 0.4043], ["C", "2i", 0.3924, 0.6858, 0.1196], ["C", "2i", 0.438, 0.2828, 0.0139], ["C", "2i", 0.4189, 0.7964, 0.1749], ["C", "2i", 0.4442, 0.5459, 0.2226], ["H", "2i", 0.0098, 0.66, 0.1865], ["H", "2i", 0.0924, 0.6114, 0.6734], ["H", "2i", 0.1039, 0.778, 0.0179], ["H", "2i", 0.1181, 0.6001, 0.056], ["H", "2i", 0.1884, 0.5722, 0.3743], ["H", "2i", 0.2504, 0.7561, 0.7708], ["H", "2i", 0.2842, 0.9509, 0.3594], ["H", "2i", 0.2565, 0.2799, 0.9996], ["H", "2i", 0.2921, 0.782, 0.2668], ["H", "2i", 0.3903, 0.8964, 0.0974], ["H", "2i", 0.4527, 0.1036, 0.4515], ["H", "2i", 0.4052, 0.203, 0.8009], ["H", "2i", 0.4767, 0.1826, 0.0872], ["H", "2i", 0.4558, 0.3589, 0.0567], ["O", "2i", 0.1181, 0.3619, 0.5787], ["O", "2i", 0.4184, 0.5332, 0.8036], ["O", "2i", 0.5234, 0.3068, 0.5028], ["N", "2i", 0.3137, 0.5103, 0.3526], ["S", "2i", 0.2966, 0.3532, 0.4715], ["Cl", "2i", 0.1145, 0.0153, 0.7733]], "relaxed_in": "r²SCAN+rVV10", "starting_structure": "a measured one from the Crystallography Open Database"}, "ground_state": {"method": "r²SCAN+rVV10", "program": "dft", "energy_above_hull_meV_per_atom": 219, "magnetic_order": "none"}, "notes_on_the_results": {"notes": ["Every transition is moved up by 0.95 eV, which makes the least direct gap 4.95 eV, as in HSE06. The band gap in HSE06 is 4.93 eV, and without phonons nothing is absorbed between the two.", "The transition across r²SCAN+rVV10's least direct gap, at the zone-boundary point k = (0.5, 0, 0.5), is forbidden or nearly so: its Kane energy 2|p|²/m is under 0.01 eV. The first transition at that point whose mean Kane energy is 1 eV or more lies 0.28 eV higher.", "Some polarisation reaches 1 per μm at 5.01 eV, and at 5.39 eV all of them do, a spread of 0.38 eV. The first polarisation lies at 33° from b and the last at 45° from a, 79° apart.", "Up to 12 eV, the mean ε₂, smoothed by 0.1 eV, has peaks of 3.4 at 5.4 eV, 2.6 at 6.1 eV, 1.4 at 7.3 eV and 3.5 at 10.7 eV.", "The remaining notes are on the crystal's structure and ground state.", "Its volume ends 8% smaller than in the measured structure from which it began. The calculation leaves out thermal and zero-point expansion."]}, "run_times": {"this_property": ["HSE06 single point with band energies (62 atoms, 12 k-points, bands at 4 k-points): 35 s on 32 vCPUs (Intel Xeon).", "r²SCAN+rVV10 single point with independent-particle optics (62 atoms, 36 k-points, 18-point k-mesh for the optics, 241 bands, k·p interpolation between the k-points): 97 s on 16 vCPUs (Intel Xeon).", "r²SCAN+rVV10 single point with independent-particle optics (62 atoms, 36 k-points, 1 k-point for the optics, 93 empty bands): 47 s on 16 vCPUs (Intel Xeon).", "Together these used 57 vCPU-minutes."]}}